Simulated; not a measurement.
{"subject": "A step of wet etching: the Si–O bond of SiF₃–OTi(OH)₃, attacked in water by OH⁻, with 3 further water molecules", "context": "The cluster is a free molecule that stands for one site of a silicate of Ti, with no lattice to hold it. A metal starts with at most four neighbours here, fewer than it has in many solids, and so may react far more easily than its film. Its levels include its uptake of water, which is taken to be fast, so they aren't like for like with a nonmetal's. It can take up only the case's own few waters, which it shares with any second metal, so it may still have too few. The etchant is met in TMAH, KOH and ammonia baths. Clusters and etchants are crossed systematically, so this needn't be a workable etch, and one step's rate isn't a film's etch rate.", "cluster_smiles": "[OH][Ti]([OH])([OH])[O:2][Si:1](F)(F)F", "etchant_smiles": "[OH-:3]", "numbered_atoms": "1 is the centre, 2 leaves it, and 3 or an atom like it attacks. Protons on N, O, S and halogens are free to move, so the names are of the starting forms.", "total_charge": -1, "method": {"search": "A learned potential (OrbMol-v2), with a correction for the solvent that we fitted to DFT, searched at random for the complexes, intermediates and saddles, with protons passing directly or by way of the other molecules. It kept only paths on which the named etchant breaks the named bond, though a water may bind the centre too, and which leave the cluster's other bonds whole. So an attack by another of the molecules, on another bond or on a capping group may be faster. It also left out structures with a further bridge to a metal, which can be much lower. Most of that search ran on a quicker network that we taught to copy the potential, which then refined the lowest. A second search tried more of the waters on each metal, and other ways of sharing them and their protons, at the minima and saddles of the likelier paths, and a third did so again at those that then seemed to decide the barrier. DFT converged those that seemed clearly lower, and ωB97M-V chose among them. B3LYP-D4 binds each of a metal's ligands about 10 kJ/mol more weakly than ωB97M-V. That, and its liking for H₃O⁺, were then allowed for in choosing those forms, the paths and the side wells. All structures are closed shells, so no path by way of radicals, or of the solid's own electrons and holes, was searched.", "structures_and_vibrations": "B3LYP-D4 in PySCF, in a C-PCM continuum of water with SMD's radii (but at least 2 Å for metals), then converged the lowest candidates, followed each saddle downhill to both its ends by relaxations in short steps, and gave the vibrations, by differences of its forces. Its basis is def2-SVP on H to F, and def2-TZVP on heavier atoms without the main groups' f functions, with diffuse functions on N, chalcogens and halogens. Every structure, vibration and energy here is from DFT or beyond. ", "energies": "Final energies are single points by PySCF, in the def2-TZVPD basis with density fitting, in SMD's continuum of water at 25 °C, with SMD18's radii for Br and I and at least 2 Å for each metal. Elements past Kr have def2's scalar-relativistic core potentials, and there is no other relativity, no spin–orbit coupling and no counterpoise correction. The second continuum is C-PCM, with 1.2 times the van der Waals radii (1.32 Å for H, and at least 2.4 Å for metals) and no surface tensions. The values in a vacuum are on the same structures. There most ions with two or more negative charges don't bind their last electrons, which only the basis holds in. CCSD(T) is a composite estimate of its basis limit in a vacuum, with ωB97M-V's solvation energy added: Hartree–Fock in quadruple zeta, MP2's correlation extrapolated from triple and quadruple zeta (both by PySCF), and Psi4's DLPNO-CCSD(T) less its local MP2 in triple zeta, with its normal cut-offs, but for a tight one on pairs and looser ones on triples. The bases are jun-cc-pV(n+d)Z for H, B to F and Al to Cl, cc-pwCVnZ for the d block, and aug-cc-pwCVnZ less its highest diffuse shell for the heavier p block, with core potentials from Cu on. The d block's outer cores and the heavier p block's d shells are correlated, and other cores are frozen. On 14 small reactions of ours, the local approximation was 0.014 eV (0.6% of their mean size) from canonical CCSD(T) on average, and at most 0.04 eV (3%), and bound every complex a little too weakly.", "charges_and_bond_orders": "Charges, Wiberg's bond orders (both in intrinsic atomic orbitals) and frontier levels are ωB97M-V's in SMD. Atoms are numbered by their lines in that point's own structure, and angles are in degrees.", "free_energies": "A free energy adds to each method's energy the zero-point and thermal terms of a rigid rotor and harmonic oscillator, with Grimme's free-rotor entropy for soft modes, at 1 mol/L. Each state is the lowest arrangement that was found for it, with no symmetry number or entropy of conformers, so values are for one bond. Changes of conformer and of hydrogen bonds, the moves of protons away from an intermediate's centre or within the reactants' and products' complexes, and a metal's uptake of water are all taken to be fast.", "barriers_and_rates": "The barrier is the largest rise in free energy along the path, from the separate reactants, their complex, or any intermediate that is reached before that rise's top. B3LYP-D4, with estimated thermal terms, judges which minima off the path are so reached. But where such a minimum seemed deep enough to raise the barrier, and its way in lay within about 30 kJ/mol of that top, ωB97M-V at 25 °C settles it for all methods. Every method's barrier is along the path that is lowest by ωB97M-V, which needn't be its own lowest. Rates are Eyring's, with no tunnelling or recrossing. The continuum is that of pure water at 25 °C at every temperature, which is a rough stand-in for a hot or concentrated bath, and its own entropy is counted in the energy. Bringing molecules together costs a gas's entropy here, so a barrier from the separate reactants probably grows too fast with temperature, by roughly 15 kJ/mol in 100 K, and these rates give no reliable activation energy."}, "known_errors": "These calculations missed their check against measurements, in every method. On 31 measured rates of molecules in water, ωB97M-V's barriers are 13 kJ/mol (17%) off on average, which is over a hundredfold in rate. It orders 49 of 53 clearly different pairs of molecules' rates rightly, but its differences are about as far off as the measured ones are large. Against 19 etch rates of Si, Ge and their compounds, each taken as one site's barrier, it's 27 kJ/mol (30%) off, and orders only 16 of 21 clear pairs rightly, so it doesn't predict selectivities. Its 22 activation energies are 30 kJ/mol (51%) too low on average. No molecule tested an oxidation, fluoride's attack on Si, or any bond of Si or Ge but Si–O, and nothing tested HfO₂, ZrO₂, a low-k film or any III–V compound but AlN. For Si–O bonds, ωB97M-V's barriers are 13 kJ/mol (19%) too high on average for four methylsiloxanes with H₃O⁺ and OH⁻, but 30 (30%) too low against six etch rates of silica. Water's own path also runs in such a bath, so a barrier above water's doesn't mean that this etchant slows the step. In our own tests, three new searches in place of the one, with an earlier and less thorough way of following them up, moved 102 barriers by 4 kJ/mol (6%) on average, 13 of them by over 10, and by at most 26. Converging and vibrating the structures again in a triple-zeta basis on every atom moved 21 smaller cases' barriers by 1.2 kJ/mol (1.4%) on average, and by at most 4. The forces leave out the grid's response. Adding it, on a finer grid, moved 34 structures' free energies by 0.3 kJ/mol on average (0.4% of a typical barrier), and by at most 3.", "separate_reactants": {"about": "The zero of every level is the cluster alone at 1 mol/L, and the etchant together with its waters at 1 mol/L, each in the continuum. Its metal has taken up no more water there, so the other levels include any that it then binds.", "cluster": {"centre": "Si6", "centre's_charge": 2.13, "centre's_neighbours": [{"atoms": "Si6–O5", "group": "O(Ti), which leaves", "length_ang": 1.567, "bond_order": 0.87, "charge": -0.95, "hydrogen_bonds_accepted": 0}, {"atoms": "Si6–F7", "group": "F", "length_ang": 1.591, "bond_order": 0.65, "charge": -0.57, "hydrogen_bonds_accepted": 0, "angle_from_the_leaving_atom": 113}, {"atoms": "Si6–F8", "group": "F", "length_ang": 1.591, "bond_order": 0.65, "charge": -0.57, "hydrogen_bonds_accepted": 0, "angle_from_the_leaving_atom": 113}, {"atoms": "Si6–F9", "group": "F", "length_ang": 1.591, "bond_order": 0.65, "charge": -0.57, "hydrogen_bonds_accepted": 0, "angle_from_the_leaving_atom": 113}], "highest_filled_eV": -11.841, "lowest_empty_eV": 0.513, "imaginary_modes_counted_as_real_per_cm": ["33i", "23i"]}, "etchant_with_its_waters": {"molecules": "OH⁻ + 3 H₂O", "highest_filled_eV": -9.85}}, "mechanism": "associative: the centre takes a new group, and the bond breaks afterwards", "lowest_path_found": [{"point": "the reactants' complex", "molecules": "SiTiH₂O₄F₃⁻ + 4 H₂O", "free_energy_at_25_C_kJ_per_mol": {"ωB97M-V": -44.1, "PBE0-D3(BJ)": -44.4, "r²SCAN-D4": -47.8, "LC-ωPBE-D3(BJ)": -39.2, "ωB97M-V in C-PCM": -51.9}, "energy_without_thermal_terms_by_ωB97M-V_kJ_per_mol": -132.4, "centre": "Si6", "centre's_charge": 2.1, "centre's_neighbours": [{"atoms": "Si6–O5", "group": "O(Ti), which leaves", "length_ang": 1.562, "bond_order": 0.92, "charge": -0.99, "hydrogen_bonds_accepted": 0}, {"atoms": "Si6–F7", "group": "F", "length_ang": 1.594, "bond_order": 0.64, "charge": -0.58, "hydrogen_bonds_accepted": 0, "angle_from_the_leaving_atom": 113}, {"atoms": "Si6–F8", "group": "F", "length_ang": 1.598, "bond_order": 0.63, "charge": -0.57, "hydrogen_bonds_accepted": 0, "angle_from_the_leaving_atom": 114}, {"atoms": "Si6–F9", "group": "F", "length_ang": 1.597, "bond_order": 0.64, "charge": -0.57, "hydrogen_bonds_accepted": 0, "angle_from_the_leaving_atom": 114}]}, {"point": "saddle 1", "what": "Between the two ends of its descents, Si6–O11 forms and H19 moves from O11 to O4.", "unstable_mode_per_cm": "664i", "that_mode_mostly_changes": ["O4–H19", "O11–H19"], "free_energy_at_25_C_kJ_per_mol": {"ωB97M-V": -22.3, "PBE0-D3(BJ)": -24.7, "r²SCAN-D4": -33.0, "LC-ωPBE-D3(BJ)": -21.5, "ωB97M-V in C-PCM": -31.5}, "energy_without_thermal_terms_by_ωB97M-V_kJ_per_mol": -106.7, "centre": "Si6", "centre's_charge": 2.01, "centre's_neighbours": [{"atoms": "Si6–O5", "group": "O(Ti), which leaves", "length_ang": 1.625, "bond_order": 0.77, "charge": -0.95, "hydrogen_bonds_accepted": 0}, {"atoms": "Si6–F7", "group": "F", "length_ang": 1.635, "bond_order": 0.59, "charge": -0.6, "hydrogen_bonds_accepted": 0, "angle_from_the_leaving_atom": 123}, {"atoms": "Si6–F8", "group": "F", "length_ang": 1.631, "bond_order": 0.59, "charge": -0.6, "hydrogen_bonds_accepted": 0, "angle_from_the_leaving_atom": 120}, {"atoms": "Si6–F9", "group": "F", "length_ang": 1.679, "bond_order": 0.54, "charge": -0.64, "hydrogen_bonds_accepted": 0, "angle_from_the_leaving_atom": 95}, {"atoms": "Si6–O11", "group": "OH₂", "length_ang": 1.884, "bond_order": 0.42, "charge": -0.75, "hydrogen_bonds_accepted": 1, "angle_from_the_leaving_atom": 90}], "other_changing_bonds": [{"atoms": "O4–H19", "length_ang": 1.287, "bond_order": 0.35}, {"atoms": "O11–H19", "length_ang": 1.15, "bond_order": 0.48}]}, {"point": "intermediate 1", "what": "an adduct", "molecules": "SiTiH₄O₅F₃⁻ + 3 H₂O", "free_energy_at_25_C_kJ_per_mol": {"ωB97M-V": -67.1, "PBE0-D3(BJ)": -62.8, "r²SCAN-D4": -70.0, "LC-ωPBE-D3(BJ)": -61.8, "ωB97M-V in C-PCM": -71.6}, "energy_without_thermal_terms_by_ωB97M-V_kJ_per_mol": -166.2, "centre": "Si6", "centre's_charge": 1.98, "centre's_neighbours": [{"atoms": "Si6–O5", "group": "O(Ti), which leaves", "length_ang": 1.651, "bond_order": 0.7, "charge": -0.89, "hydrogen_bonds_accepted": 0}, {"atoms": "Si6–F7", "group": "F", "length_ang": 1.638, "bond_order": 0.59, "charge": -0.6, "hydrogen_bonds_accepted": 0, "angle_from_the_leaving_atom": 117}, {"atoms": "Si6–F8", "group": "F", "length_ang": 1.739, "bond_order": 0.47, "charge": -0.63, "hydrogen_bonds_accepted": 1, "angle_from_the_leaving_atom": 91}, {"atoms": "Si6–F9", "group": "F", "length_ang": 1.713, "bond_order": 0.49, "charge": -0.63, "hydrogen_bonds_accepted": 1, "angle_from_the_leaving_atom": 92}, {"atoms": "Si6–O10", "group": "OH", "length_ang": 1.675, "bond_order": 0.69, "charge": -0.89, "hydrogen_bonds_accepted": 1, "angle_from_the_leaving_atom": 122}]}, {"point": "saddle 2", "what": "Between the two ends of its descents, Si6–O13 forms.", "unstable_mode_per_cm": "58i", "that_mode_mostly_changes": ["Si6–O13"], "free_energy_at_25_C_kJ_per_mol": {"ωB97M-V": -37.1, "PBE0-D3(BJ)": -22.4, "r²SCAN-D4": -36.8, "LC-ωPBE-D3(BJ)": -27.2, "ωB97M-V in C-PCM": -48.4}, "energy_without_thermal_terms_by_ωB97M-V_kJ_per_mol": -132.3, "centre": "Si6", "centre's_charge": 1.97, "centre's_neighbours": [{"atoms": "Si6–O5", "group": "O(Ti), which leaves", "length_ang": 1.691, "bond_order": 0.64, "charge": -0.87, "hydrogen_bonds_accepted": 0}, {"atoms": "Si6–F7", "group": "F", "length_ang": 1.691, "bond_order": 0.53, "charge": -0.64, "hydrogen_bonds_accepted": 0, "angle_from_the_leaving_atom": 163}, {"atoms": "Si6–F8", "group": "F", "length_ang": 1.702, "bond_order": 0.52, "charge": -0.6, "hydrogen_bonds_accepted": 1, "angle_from_the_leaving_atom": 89}, {"atoms": "Si6–F9", "group": "F", "length_ang": 1.639, "bond_order": 0.57, "charge": -0.61, "hydrogen_bonds_accepted": 0, "angle_from_the_leaving_atom": 100}, {"atoms": "Si6–O10", "group": "OH", "length_ang": 1.706, "bond_order": 0.64, "charge": -0.88, "hydrogen_bonds_accepted": 1, "angle_from_the_leaving_atom": 90}, {"atoms": "Si6–O13", "group": "OH₂", "length_ang": 2.959, "bond_order": 0.06, "charge": -0.81, "hydrogen_bonds_accepted": 0, "angle_from_the_leaving_atom": 83}]}, {"point": "intermediate 2", "what": "an adduct", "molecules": "SiTiH₆O₆F₃⁻ + 2 H₂O", "free_energy_at_25_C_kJ_per_mol": {"ωB97M-V": -41.8, "PBE0-D3(BJ)": -33.1, "r²SCAN-D4": -42.5, "LC-ωPBE-D3(BJ)": -39.1, "ωB97M-V in C-PCM": -48.6}, "energy_without_thermal_terms_by_ωB97M-V_kJ_per_mol": -141.1, "centre": "Si6", "centre's_charge": 1.94, "centre's_neighbours": [{"atoms": "Si6–O5", "group": "O(Ti), which leaves", "length_ang": 1.747, "bond_order": 0.55, "charge": -0.79, "hydrogen_bonds_accepted": 0}, {"atoms": "Si6–F7", "group": "F", "length_ang": 1.696, "bond_order": 0.51, "charge": -0.65, "hydrogen_bonds_accepted": 0, "angle_from_the_leaving_atom": 90}, {"atoms": "Si6–F8", "group": "F", "length_ang": 1.688, "bond_order": 0.52, "charge": -0.65, "hydrogen_bonds_accepted": 0, "angle_from_the_leaving_atom": 93}, {"atoms": "Si6–F9", "group": "F", "length_ang": 1.706, "bond_order": 0.5, "charge": -0.65, "hydrogen_bonds_accepted": 0, "angle_from_the_leaving_atom": 175}, {"atoms": "Si6–O10", "group": "OH", "length_ang": 1.744, "bond_order": 0.57, "charge": -0.9, "hydrogen_bonds_accepted": 1, "angle_from_the_leaving_atom": 90}, {"atoms": "Si6–O12", "group": "OH₂", "length_ang": 1.97, "bond_order": 0.34, "charge": -0.7, "hydrogen_bonds_accepted": 0, "angle_from_the_leaving_atom": 89}]}, {"point": "saddle 3", "what": "Between the two ends of its descents, H15 moves from O13 to O1.", "unstable_mode_per_cm": "594i", "that_mode_mostly_changes": ["O1–H15", "O13–H15"], "free_energy_at_25_C_kJ_per_mol": {"ωB97M-V": -46.1, "PBE0-D3(BJ)": -25.9, "r²SCAN-D4": -49.0, "LC-ωPBE-D3(BJ)": -40.5, "ωB97M-V in C-PCM": -52.9}, "energy_without_thermal_terms_by_ωB97M-V_kJ_per_mol": -138.1, "note": "By ωB97M-V, with the thermal terms, it lies under a neighbouring minimum, and so is no barrier from that side.", "centre": "Si6", "centre's_charge": 1.93, "centre's_neighbours": [{"atoms": "Si6–O5", "group": "O(Ti), which leaves", "length_ang": 1.772, "bond_order": 0.53, "charge": -0.77, "hydrogen_bonds_accepted": 0}, {"atoms": "Si6–F7", "group": "F", "length_ang": 1.701, "bond_order": 0.51, "charge": -0.65, "hydrogen_bonds_accepted": 0, "angle_from_the_leaving_atom": 91}, {"atoms": "Si6–F8", "group": "F", "length_ang": 1.713, "bond_order": 0.5, "charge": -0.66, "hydrogen_bonds_accepted": 0, "angle_from_the_leaving_atom": 90}, {"atoms": "Si6–F9", "group": "F", "length_ang": 1.711, "bond_order": 0.5, "charge": -0.66, "hydrogen_bonds_accepted": 0, "angle_from_the_leaving_atom": 177}, {"atoms": "Si6–O10", "group": "OH", "length_ang": 1.759, "bond_order": 0.55, "charge": -0.9, "hydrogen_bonds_accepted": 1, "angle_from_the_leaving_atom": 89}, {"atoms": "Si6–O13", "group": "OH₂", "length_ang": 1.874, "bond_order": 0.42, "charge": -0.78, "hydrogen_bonds_accepted": 0, "angle_from_the_leaving_atom": 89}], "other_changing_bonds": [{"atoms": "O1–H15", "length_ang": 1.248, "bond_order": 0.38}, {"atoms": "O13–H15", "length_ang": 1.171, "bond_order": 0.46}]}, {"point": "intermediate 3", "what": "an adduct", "molecules": "SiTiH₁₀O₈F₃⁻", "free_energy_at_25_C_kJ_per_mol": {"ωB97M-V": -44.5, "PBE0-D3(BJ)": -21.7, "r²SCAN-D4": -43.5, "LC-ωPBE-D3(BJ)": -37.9, "ωB97M-V in C-PCM": -50.7}, "energy_without_thermal_terms_by_ωB97M-V_kJ_per_mol": -145.5, "centre": "Si6", "centre's_charge": 1.92, "centre's_neighbours": [{"atoms": "Si6–O5", "group": "O(Ti), which leaves", "length_ang": 1.805, "bond_order": 0.49, "charge": -0.73, "hydrogen_bonds_accepted": 0}, {"atoms": "Si6–F7", "group": "F", "length_ang": 1.719, "bond_order": 0.49, "charge": -0.66, "hydrogen_bonds_accepted": 0, "angle_from_the_leaving_atom": 178}, {"atoms": "Si6–F8", "group": "F", "length_ang": 1.72, "bond_order": 0.49, "charge": -0.66, "hydrogen_bonds_accepted": 0, "angle_from_the_leaving_atom": 90}, {"atoms": "Si6–F9", "group": "F", "length_ang": 1.714, "bond_order": 0.49, "charge": -0.66, "hydrogen_bonds_accepted": 0, "angle_from_the_leaving_atom": 88}, {"atoms": "Si6–O10", "group": "OH", "length_ang": 1.775, "bond_order": 0.53, "charge": -0.89, "hydrogen_bonds_accepted": 1, "angle_from_the_leaving_atom": 89}, {"atoms": "Si6–O13", "group": "OH", "length_ang": 1.792, "bond_order": 0.52, "charge": -0.89, "hydrogen_bonds_accepted": 1, "angle_from_the_leaving_atom": 91}]}, {"point": "saddle 4", "what": "Between the two ends of its descents, Si6–O5 breaks.", "unstable_mode_per_cm": "49i", "that_mode_mostly_changes": ["O5–Si6"], "free_energy_at_25_C_kJ_per_mol": {"ωB97M-V": -15.9, "PBE0-D3(BJ)": 9.8, "r²SCAN-D4": -9.2, "LC-ωPBE-D3(BJ)": -6.1, "ωB97M-V in C-PCM": -16.3}, "energy_without_thermal_terms_by_ωB97M-V_kJ_per_mol": -116.7, "centre": "Si6", "centre's_charge": 1.98, "centre's_neighbours": [{"atoms": "Si6–O5", "group": "O(Ti), which leaves", "length_ang": 2.721, "bond_order": 0.11, "charge": -0.71, "hydrogen_bonds_accepted": 0}, {"atoms": "Si6–F7", "group": "F", "length_ang": 1.649, "bond_order": 0.56, "charge": -0.62, "hydrogen_bonds_accepted": 0, "angle_from_the_leaving_atom": 175}, {"atoms": "Si6–F8", "group": "F", "length_ang": 1.684, "bond_order": 0.54, "charge": -0.63, "hydrogen_bonds_accepted": 0, "angle_from_the_leaving_atom": 79}, {"atoms": "Si6–F9", "group": "F", "length_ang": 1.683, "bond_order": 0.54, "charge": -0.63, "hydrogen_bonds_accepted": 0, "angle_from_the_leaving_atom": 79}, {"atoms": "Si6–O10", "group": "OH", "length_ang": 1.718, "bond_order": 0.61, "charge": -0.89, "hydrogen_bonds_accepted": 1, "angle_from_the_leaving_atom": 83}, {"atoms": "Si6–O13", "group": "OH", "length_ang": 1.717, "bond_order": 0.61, "charge": -0.88, "hydrogen_bonds_accepted": 1, "angle_from_the_leaving_atom": 82}]}, {"point": "the products' complex", "molecules": "SiH₂O₂F₃⁻ + TiH₄O₄ + 2 H₂O", "free_energy_at_25_C_kJ_per_mol": {"ωB97M-V": -54.7, "PBE0-D3(BJ)": -51.1, "r²SCAN-D4": -57.3, "LC-ωPBE-D3(BJ)": -51.3, "ωB97M-V in C-PCM": -63.1}, "energy_without_thermal_terms_by_ωB97M-V_kJ_per_mol": -142.6, "centre": "Si6", "centre's_charge": 2.0, "centre's_neighbours": [{"atoms": "Si6–O5", "group": "OH(Ti), which leaves", "length_ang": 4.913, "bond_order": 0, "charge": -0.81, "hydrogen_bonds_accepted": 0}, {"atoms": "Si6–F7", "group": "F", "length_ang": 1.699, "bond_order": 0.5, "charge": -0.66, "hydrogen_bonds_accepted": 0}, {"atoms": "Si6–F8", "group": "F", "length_ang": 1.71, "bond_order": 0.5, "charge": -0.66, "hydrogen_bonds_accepted": 0}, {"atoms": "Si6–F9", "group": "F", "length_ang": 1.646, "bond_order": 0.58, "charge": -0.61, "hydrogen_bonds_accepted": 0}, {"atoms": "Si6–O10", "group": "OH", "length_ang": 1.682, "bond_order": 0.67, "charge": -0.89, "hydrogen_bonds_accepted": 1}, {"atoms": "Si6–O12", "group": "OH", "length_ang": 1.666, "bond_order": 0.7, "charge": -0.9, "hydrogen_bonds_accepted": 1}]}], "barrier": {"at_25_C_kJ_per_mol": {"ωB97M-V": 51.2, "PBE0-D3(BJ)": 72.7, "r²SCAN-D4": 60.8, "LC-ωPBE-D3(BJ)": 55.6, "ωB97M-V in C-PCM": 55.3}, "range_over_the_methods_kJ_per_mol": 21.5, "that_range_as_percent_of_ωB97M-V's_barrier": 42, "by_ωB97M-V_it_runs": "from intermediate 1 to saddle 4", "its_parts_by_ωB97M-V_kJ_per_mol": {"energy_in_a_vacuum": 141.2, "the_continuum": -91.8, "zero_point_energy": -0.4, "thermal_enthalpy": -0.7, "minus_T_times_entropy": 2.8}, "the_same_rise_by_the_structures'_B3LYP-D4_kJ_per_mol": 72.6}, "rates": [{"celsius": 25, "barrier_by_ωB97M-V_kJ_per_mol": 51.2, "log10_of_the_rate_per_second_with_1_mol_per_L_of_etchant": {"ωB97M-V": 3.8, "PBE0-D3(BJ)": 0.1, "r²SCAN-D4": 2.1, "LC-ωPBE-D3(BJ)": 3.0, "ωB97M-V in C-PCM": 3.1}}, {"celsius": 80, "barrier_by_ωB97M-V_kJ_per_mol": 51.5, "log10_of_the_rate_per_second_with_1_mol_per_L_of_etchant": {"ωB97M-V": 5.2, "PBE0-D3(BJ)": 2.1, "r²SCAN-D4": 3.8, "LC-ωPBE-D3(BJ)": 4.6, "ωB97M-V in C-PCM": 4.6}}], "another_path": {"mechanism": "associative: the centre takes a new group, and the bond breaks afterwards", "points": ["the reactants' complex", "saddle 1", "intermediate 1", {"point": "saddle 5", "what": "Between the two ends of its descents, H16 moves from O13 to O5 and H20 moves from O11 to O13.", "unstable_mode_per_cm": "808i", "that_mode_mostly_changes": ["O5–H16", "O11–H20", "O13–H16", "O13–H20"], "free_energy_at_25_C_kJ_per_mol": {"ωB97M-V": -15.0, "PBE0-D3(BJ)": 1.1, "r²SCAN-D4": -20.2, "LC-ωPBE-D3(BJ)": -12.8, "ωB97M-V in C-PCM": -12.0}, "energy_without_thermal_terms_by_ωB97M-V_kJ_per_mol": -104.1, "centre": "Si6", "centre's_charge": 1.97, "centre's_neighbours": [{"atoms": "Si6–O5", "group": "O(Ti), which leaves", "length_ang": 1.647, "bond_order": 0.74, "charge": -0.97, "hydrogen_bonds_accepted": 1}, {"atoms": "Si6–F7", "group": "F", "length_ang": 1.719, "bond_order": 0.49, "charge": -0.66, "hydrogen_bonds_accepted": 0, "angle_from_the_leaving_atom": 93}, {"atoms": "Si6–F8", "group": "F", "length_ang": 1.746, "bond_order": 0.45, "charge": -0.62, "hydrogen_bonds_accepted": 1, "angle_from_the_leaving_atom": 93}, {"atoms": "Si6–F9", "group": "F", "length_ang": 1.65, "bond_order": 0.58, "charge": -0.61, "hydrogen_bonds_accepted": 0, "angle_from_the_leaving_atom": 117}, {"atoms": "Si6–O10", "group": "OH", "length_ang": 1.672, "bond_order": 0.71, "charge": -0.93, "hydrogen_bonds_accepted": 0, "angle_from_the_leaving_atom": 123}], "other_changing_bonds": [{"atoms": "O5–H16", "length_ang": 1.328, "bond_order": 0.31}, {"atoms": "O11–H20", "length_ang": 1.33, "bond_order": 0.32}, {"atoms": "O13–H16", "length_ang": 1.126, "bond_order": 0.51}, {"atoms": "O13–H20", "length_ang": 1.115, "bond_order": 0.52}]}, {"point": "intermediate 4", "what": "an adduct", "molecules": "SiTiH₈O₇F₃⁻ + H₂O", "free_energy_at_25_C_kJ_per_mol": {"ωB97M-V": -46.0, "PBE0-D3(BJ)": -25.2, "r²SCAN-D4": -41.0, "LC-ωPBE-D3(BJ)": -38.8, "ωB97M-V in C-PCM": -47.6}, "energy_without_thermal_terms_by_ωB97M-V_kJ_per_mol": -151.3, "centre": "Si6", "centre's_charge": 2.0, "centre's_neighbours": [{"atoms": "Si6–O5", "group": "OH(Ti), which leaves", "length_ang": 1.665, "bond_order": 0.69, "charge": -0.91, "hydrogen_bonds_accepted": 0}, {"atoms": "Si6–F7", "group": "F", "length_ang": 1.638, "bond_order": 0.6, "charge": -0.6, "hydrogen_bonds_accepted": 0, "angle_from_the_leaving_atom": 121}, {"atoms": "Si6–F8", "group": "F", "length_ang": 1.699, "bond_order": 0.52, "charge": -0.65, "hydrogen_bonds_accepted": 0, "angle_from_the_leaving_atom": 93}, {"atoms": "Si6–F9", "group": "F", "length_ang": 1.726, "bond_order": 0.46, "charge": -0.62, "hydrogen_bonds_accepted": 1, "angle_from_the_leaving_atom": 89}, {"atoms": "Si6–O10", "group": "OH", "length_ang": 1.678, "bond_order": 0.67, "charge": -0.9, "hydrogen_bonds_accepted": 1, "angle_from_the_leaving_atom": 118}]}, {"point": "saddle 6", "what": "Between the two ends of its descents, Si6–O13 forms.", "unstable_mode_per_cm": "79i", "that_mode_mostly_changes": ["Si6–O13"], "free_energy_at_25_C_kJ_per_mol": {"ωB97M-V": -25.1, "PBE0-D3(BJ)": -2.0, "r²SCAN-D4": -17.8, "LC-ωPBE-D3(BJ)": -17.7, "ωB97M-V in C-PCM": -29.0}, "energy_without_thermal_terms_by_ωB97M-V_kJ_per_mol": -122.6, "centre": "Si6", "centre's_charge": 2.0, "centre's_neighbours": [{"atoms": "Si6–O5", "group": "OH(Ti), which leaves", "length_ang": 1.722, "bond_order": 0.6, "charge": -0.89, "hydrogen_bonds_accepted": 0}, {"atoms": "Si6–F7", "group": "F", "length_ang": 1.692, "bond_order": 0.54, "charge": -0.64, "hydrogen_bonds_accepted": 0, "angle_from_the_leaving_atom": 165}, {"atoms": "Si6–F8", "group": "F", "length_ang": 1.672, "bond_order": 0.56, "charge": -0.62, "hydrogen_bonds_accepted": 0, "angle_from_the_leaving_atom": 89}, {"atoms": "Si6–F9", "group": "F", "length_ang": 1.638, "bond_order": 0.58, "charge": -0.61, "hydrogen_bonds_accepted": 0, "angle_from_the_leaving_atom": 99}, {"atoms": "Si6–O10", "group": "OH", "length_ang": 1.695, "bond_order": 0.65, "charge": -0.87, "hydrogen_bonds_accepted": 1, "angle_from_the_leaving_atom": 87}, {"atoms": "Si6–O13", "group": "OH₂", "length_ang": 3.086, "bond_order": 0.04, "charge": -0.84, "hydrogen_bonds_accepted": 0, "angle_from_the_leaving_atom": 83}]}, {"point": "intermediate 5", "what": "an adduct", "molecules": "SiTiH₈O₇F₃⁻ + H₂O", "free_energy_at_25_C_kJ_per_mol": {"ωB97M-V": -45.0, "PBE0-D3(BJ)": -25.4, "r²SCAN-D4": -42.2, "LC-ωPBE-D3(BJ)": -42.9, "ωB97M-V in C-PCM": -52.1}, "energy_without_thermal_terms_by_ωB97M-V_kJ_per_mol": -147.3, "centre": "Si6", "centre's_charge": 1.94, "centre's_neighbours": [{"atoms": "Si6–O5", "group": "OH(Ti), which leaves", "length_ang": 1.792, "bond_order": 0.49, "charge": -0.83, "hydrogen_bonds_accepted": 0}, {"atoms": "Si6–F7", "group": "F", "length_ang": 1.697, "bond_order": 0.51, "charge": -0.65, "hydrogen_bonds_accepted": 0, "angle_from_the_leaving_atom": 91}, {"atoms": "Si6–F8", "group": "F", "length_ang": 1.687, "bond_order": 0.53, "charge": -0.64, "hydrogen_bonds_accepted": 0, "angle_from_the_leaving_atom": 175}, {"atoms": "Si6–F9", "group": "F", "length_ang": 1.712, "bond_order": 0.47, "charge": -0.63, "hydrogen_bonds_accepted": 0, "angle_from_the_leaving_atom": 84}, {"atoms": "Si6–O10", "group": "OH", "length_ang": 1.726, "bond_order": 0.6, "charge": -0.89, "hydrogen_bonds_accepted": 1, "angle_from_the_leaving_atom": 91}, {"atoms": "Si6–O13", "group": "OH₂", "length_ang": 1.916, "bond_order": 0.4, "charge": -0.72, "hydrogen_bonds_accepted": 0, "angle_from_the_leaving_atom": 89}]}, {"point": "saddle 7", "what": "Between the two ends of its descents, H15 moves from O13 to O1.", "unstable_mode_per_cm": "724i", "that_mode_mostly_changes": ["O13–H15", "O1–H15"], "free_energy_at_25_C_kJ_per_mol": {"ωB97M-V": -42.1, "PBE0-D3(BJ)": -22.7, "r²SCAN-D4": -45.8, "LC-ωPBE-D3(BJ)": -37.8, "ωB97M-V in C-PCM": -50.2}, "energy_without_thermal_terms_by_ωB97M-V_kJ_per_mol": -131.5, "centre": "Si6", "centre's_charge": 1.94, "centre's_neighbours": [{"atoms": "Si6–O5", "group": "OH(Ti), which leaves", "length_ang": 1.823, "bond_order": 0.47, "charge": -0.83, "hydrogen_bonds_accepted": 0}, {"atoms": "Si6–F7", "group": "F", "length_ang": 1.712, "bond_order": 0.5, "charge": -0.65, "hydrogen_bonds_accepted": 0, "angle_from_the_leaving_atom": 90}, {"atoms": "Si6–F8", "group": "F", "length_ang": 1.702, "bond_order": 0.51, "charge": -0.65, "hydrogen_bonds_accepted": 0, "angle_from_the_leaving_atom": 179}, {"atoms": "Si6–F9", "group": "F", "length_ang": 1.701, "bond_order": 0.51, "charge": -0.65, "hydrogen_bonds_accepted": 0, "angle_from_the_leaving_atom": 89}, {"atoms": "Si6–O10", "group": "OH", "length_ang": 1.755, "bond_order": 0.55, "charge": -0.89, "hydrogen_bonds_accepted": 1, "angle_from_the_leaving_atom": 89}, {"atoms": "Si6–O13", "group": "OH", "length_ang": 1.833, "bond_order": 0.46, "charge": -0.8, "hydrogen_bonds_accepted": 1, "angle_from_the_leaving_atom": 89}], "other_changing_bonds": [{"atoms": "O1–H15", "length_ang": 1.184, "bond_order": 0.44}, {"atoms": "O13–H15", "length_ang": 1.234, "bond_order": 0.39}]}, {"point": "intermediate 6", "what": "an adduct", "molecules": "SiTiH₁₀O₈F₃⁻", "free_energy_at_25_C_kJ_per_mol": {"ωB97M-V": -48.8, "PBE0-D3(BJ)": -26.9, "r²SCAN-D4": -48.2, "LC-ωPBE-D3(BJ)": -42.2, "ωB97M-V in C-PCM": -56.9}, "energy_without_thermal_terms_by_ωB97M-V_kJ_per_mol": -151.2, "centre": "Si6", "centre's_charge": 1.93, "centre's_neighbours": [{"atoms": "Si6–O5", "group": "OH(Ti), which leaves", "length_ang": 1.846, "bond_order": 0.45, "charge": -0.83, "hydrogen_bonds_accepted": 0}, {"atoms": "Si6–F7", "group": "F", "length_ang": 1.709, "bond_order": 0.51, "charge": -0.66, "hydrogen_bonds_accepted": 0, "angle_from_the_leaving_atom": 177}, {"atoms": "Si6–F8", "group": "F", "length_ang": 1.719, "bond_order": 0.5, "charge": -0.66, "hydrogen_bonds_accepted": 0, "angle_from_the_leaving_atom": 89}, {"atoms": "Si6–F9", "group": "F", "length_ang": 1.713, "bond_order": 0.5, "charge": -0.66, "hydrogen_bonds_accepted": 0, "angle_from_the_leaving_atom": 87}, {"atoms": "Si6–O10", "group": "OH", "length_ang": 1.765, "bond_order": 0.54, "charge": -0.89, "hydrogen_bonds_accepted": 1, "angle_from_the_leaving_atom": 89}, {"atoms": "Si6–O13", "group": "OH", "length_ang": 1.777, "bond_order": 0.53, "charge": -0.88, "hydrogen_bonds_accepted": 1, "angle_from_the_leaving_atom": 90}]}, {"point": "saddle 8", "what": "Between the two ends of its descents, Si6–O5 breaks.", "unstable_mode_per_cm": "75i", "that_mode_mostly_changes": ["O5–Si6"], "free_energy_at_25_C_kJ_per_mol": {"ωB97M-V": -24.3, "PBE0-D3(BJ)": -5.2, "r²SCAN-D4": -23.7, "LC-ωPBE-D3(BJ)": -13.3, "ωB97M-V in C-PCM": -31.1}, "energy_without_thermal_terms_by_ωB97M-V_kJ_per_mol": -123.3, "centre": "Si6", "centre's_charge": 1.97, "centre's_neighbours": [{"atoms": "Si6–O5", "group": "OH(Ti), which leaves", "length_ang": 2.57, "bond_order": 0.12, "charge": -0.8, "hydrogen_bonds_accepted": 0}, {"atoms": "Si6–F7", "group": "F", "length_ang": 1.653, "bond_order": 0.56, "charge": -0.62, "hydrogen_bonds_accepted": 0, "angle_from_the_leaving_atom": 179}, {"atoms": "Si6–F8", "group": "F", "length_ang": 1.703, "bond_order": 0.51, "charge": -0.65, "hydrogen_bonds_accepted": 0, "angle_from_the_leaving_atom": 84}, {"atoms": "Si6–F9", "group": "F", "length_ang": 1.676, "bond_order": 0.52, "charge": -0.64, "hydrogen_bonds_accepted": 0, "angle_from_the_leaving_atom": 84}, {"atoms": "Si6–O10", "group": "OH", "length_ang": 1.715, "bond_order": 0.63, "charge": -0.88, "hydrogen_bonds_accepted": 1, "angle_from_the_leaving_atom": 79}, {"atoms": "Si6–O13", "group": "OH", "length_ang": 1.711, "bond_order": 0.64, "charge": -0.88, "hydrogen_bonds_accepted": 1, "angle_from_the_leaving_atom": 78}]}, "the products' complex"], "barrier_at_25_C_kJ_per_mol": {"ωB97M-V": 52.1, "PBE0-D3(BJ)": 63.9, "r²SCAN-D4": 52.2, "LC-ωPBE-D3(BJ)": 49.0, "ωB97M-V in C-PCM": 59.7}}, "net_reaction": {"about": "That bond's reaction with the neutral reagent, between separate molecules in the continuum with no explicit water, each at 1 mol/L but for water, which is pure. Against eight measured equilibria, ωB97M-V's net reactions are 28 kJ/mol (109%) too favourable for the four in which HF replaces a borate's OH, and 6 (47%) off on average for the rest.", "smiles": "O + [OH][Ti]([OH])([OH])[O][Si](F)(F)F >> O[Si](F)(F)F + [OH][Ti]([OH])([OH])[OH]", "free_energy_at_25_C_kJ_per_mol": {"ωB97M-V": 16.9, "PBE0-D3(BJ)": 17.5, "r²SCAN-D4": 14.9, "LC-ωPBE-D3(BJ)": 19.3, "CCSD(T)": 18.6, "ωB97M-V in C-PCM": 15.9}, "energy_without_thermal_terms_by_ωB97M-V_kJ_per_mol": 37.0}, "other_saddles_or_held_points": {"about": "These are the structures' own B3LYP-D4 energies, with no thermal terms, above the reactants' complex. None is on the paths above.", "list": [{"between": ["intermediate 1", "an adduct"], "is_a_saddle": true, "energy_kJ_per_mol": 34.8, "changing_bonds_ang": ["O–H 1.31", "Si–O 1.90", "O–H 1.13"]}, {"between": ["the products' complex", "intermediate 4"], "is_a_saddle": true, "energy_kJ_per_mol": 41.9, "changing_bonds_ang": ["O–Si 2.79"]}, {"between": ["the products' complex", "intermediate 1"], "is_a_saddle": true, "energy_kJ_per_mol": 46.2, "changing_bonds_ang": ["O–Si 2.82"]}]}, "starts_in_the_search": 9029, "series": ["SiF₃ bound to a metal through O, in which what changes is the group that leaves", "SiF₃–OTi(OH)₃ with each etchant"], "structures_ang": {"the separate cluster": ["O 0.772 2.163 -0.093", "Ti 0.915 0.381 -0.289", "O 1.230 -0.033 -2.012", "O 2.234 -0.257 0.756", "O -0.693 -0.412 0.230", "Si -2.102 -0.940 0.669", "F -2.345 -2.458 0.258", "F -3.302 -0.117 0.026", "F -2.325 -0.876 2.243", "H 1.298 2.731 0.494", "H 1.310 0.589 -2.754", "H 3.007 -0.771 0.471"], "the reactants' complex": ["O 0.064 -1.279 -2.012", "Ti -0.902 0.248 -1.665", "O 0.104 1.410 -0.955", "O -1.668 0.872 -3.242", "O -2.291 -0.201 -0.409", "Si -2.802 -0.468 1.043", "F -4.348 -0.855 1.096", "F -2.052 -1.670 1.782", "F -2.653 0.778 2.029", "O 2.362 -1.562 -0.512", "O 0.483 1.262 1.730", "O 1.039 -1.405 1.938", "O 2.808 1.150 -0.997", "H 0.914 -1.441 -1.528", "H 0.310 1.366 0.758", "H -1.570 1.788 -3.543", "H 2.642 -0.626 -0.641", "H 0.800 -0.444 1.914", "H -0.332 1.551 2.166", "H 1.923 -1.562 0.372", "H 0.187 -1.867 1.898", "H 1.830 1.314 -0.988", "H 3.152 1.640 -0.234"], "saddle 1": ["O -1.629 -2.323 -2.454", "Ti -0.684 -1.388 -1.168", "O 0.126 -2.555 -0.011", "O -1.644 -0.202 -0.313", "O 0.601 -0.252 -1.881", "Si 1.158 1.274 -1.808", "F 0.524 2.498 -2.688", "F 2.271 1.684 -0.690", "F 2.355 1.045 -2.963", "O -1.858 -0.309 2.388", "O -0.142 1.691 -0.510", "O 1.813 -1.428 1.834", "O 0.586 0.994 2.204", "H -2.487 -2.035 -2.803", "H 0.725 -2.197 0.695", "H -1.874 -0.311 1.396", "H -2.627 0.218 2.653", "H -0.560 2.564 -0.573", "H -0.940 0.873 -0.390", "H 2.673 -1.287 1.411", "H 1.439 -0.519 1.964", "H 0.471 1.360 1.304", "H -0.297 0.603 2.402"], "intermediate 1": ["O -0.103 -1.702 -1.057", "Ti 1.432 -0.713 -0.929", "O 2.938 -1.750 -0.807", "O 1.565 0.334 -2.399", "O 1.219 0.302 0.543", "Si 0.224 1.148 1.554", "F 0.926 1.939 2.804", "F 0.040 -0.231 2.597", "F 0.359 2.571 0.610", "O -1.434 1.200 1.326", "O -2.073 0.384 -1.326", "O -0.249 2.344 -2.117", "O -0.969 -2.493 1.400", "H -0.442 -2.089 -0.204", "H 3.074 -2.440 -0.139", "H 0.965 1.130 -2.422", "H 0.009 2.585 -1.205", "H -1.479 -0.397 -1.350", "H -1.985 0.699 -0.401", "H -0.581 -1.755 1.918", "H -0.977 1.694 -1.970", "H -1.918 0.532 1.835", "H -0.541 -3.293 1.741"], "saddle 2": ["O 1.401 -1.258 -1.803", "Ti 1.595 -0.200 -0.335", "O -1.123 -2.203 -2.090", "O 1.349 1.489 -1.142", "O 0.201 -0.698 0.671", "Si -1.275 -0.416 1.446", "F -2.695 0.318 1.999", "F -0.476 0.653 2.502", "F -1.363 -1.742 2.404", "O -2.099 -0.835 0.012", "O 3.307 -0.765 0.144", "O 1.962 1.232 1.501", "O -1.167 2.129 -0.062", "H 2.071 2.162 1.251", "H -0.291 1.977 -0.484", "H 0.503 -1.641 -1.994", "H -3.057 -0.707 0.057", "H -1.521 -1.697 -1.332", "H -1.565 -1.865 -2.882", "H 3.696 -0.378 0.943", "H 1.234 1.488 -2.105", "H 1.117 1.187 1.997", "H -1.803 1.768 -0.696"], "intermediate 2": ["O -0.144 2.016 1.686", "Ti -1.190 0.545 1.442", "O -0.608 -0.861 2.545", "O -2.936 1.000 1.842", "O -1.009 -0.025 -0.186", "Si -0.447 -0.621 -1.730", "F -0.726 -2.216 -1.223", "F -1.976 -0.491 -2.433", "F 0.229 -1.223 -3.175", "O 0.082 0.988 -2.144", "O 1.325 2.675 -0.489", "O 1.329 -0.899 -0.922", "O 1.385 -2.211 1.345", "H 0.453 2.302 0.942", "H -0.551 -0.739 3.506", "H -3.693 0.700 1.315", "H 0.450 1.029 -3.037", "H 0.889 2.048 -1.134", "H 2.248 2.386 -0.438", "H 1.781 -0.059 -0.741", "H 1.343 -1.426 -0.059", "H 0.649 -1.784 1.860", "H 1.116 -3.135 1.228"], "saddle 3": ["O -0.436 0.573 -1.588", "Ti 0.584 -0.928 -0.635", "O 1.684 0.928 0.111", "O -0.184 -2.320 -1.611", "O -0.478 -0.750 0.740", "Si -1.490 0.326 1.719", "F -1.139 -0.559 3.129", "F -2.855 -0.664 1.415", "F -2.485 1.404 2.599", "O -0.104 1.390 1.925", "O 1.956 -0.542 -2.428", "O 2.082 -1.865 0.029", "O -1.939 1.274 0.166", "H 0.082 1.317 -1.930", "H -1.238 0.993 -0.729", "H 2.535 0.735 0.533", "H -0.357 2.290 2.171", "H 1.065 1.222 0.856", "H 2.626 -1.233 -2.553", "H 1.508 -0.455 -3.285", "H -1.070 -2.634 -1.377", "H 2.500 -1.586 0.857", "H -2.848 1.084 -0.113"], "intermediate 3": ["O -0.433 0.552 -1.607", "Ti 0.619 -1.005 -0.516", "O 1.651 0.832 0.178", "O -0.121 -2.295 -1.651", "O -0.540 -0.774 0.746", "Si -1.556 0.352 1.726", "F -2.517 1.392 2.700", "F -2.904 -0.697 1.518", "F -1.101 -0.528 3.124", "O -0.150 1.421 1.899", "O 2.103 -0.649 -2.184", "O 1.950 -2.011 0.334", "O -2.038 1.242 0.247", "H 0.102 1.302 -1.908", "H -1.112 0.918 -0.928", "H 2.479 0.630 0.640", "H -0.407 2.352 1.930", "H 1.000 1.165 0.894", "H 1.729 -0.711 -3.078", "H 2.568 0.204 -2.155", "H -1.084 -2.390 -1.692", "H 2.702 -2.313 -0.198", "H -2.939 1.010 -0.017"], "saddle 4": ["O 0.363 -0.570 -1.609", "Ti 0.034 -1.327 0.472", "O -0.963 -2.745 -0.319", "O 0.525 -2.130 2.125", "O -1.086 -0.156 0.856", "Si -1.226 2.454 0.101", "F -1.436 4.047 -0.274", "F -1.630 2.571 1.731", "F -2.810 1.959 -0.180", "O -0.769 1.815 -1.427", "O 2.002 -2.605 -0.305", "O 1.684 0.119 0.673", "O 0.437 2.426 0.530", "H -0.023 0.356 -1.601", "H -1.898 -2.585 -0.511", "H 0.215 -1.715 2.942", "H -1.538 1.682 -2.001", "H 1.894 -2.939 -1.209", "H -0.169 -1.070 -2.247", "H 2.131 -3.397 0.239", "H 1.286 1.033 0.559", "H 2.396 0.037 0.021", "H 0.578 2.741 1.434"], "the products' complex": ["O -1.533 0.232 -1.767", "Ti -2.305 -0.559 -0.273", "O -2.109 0.623 1.058", "O -4.063 -0.982 -0.563", "O -1.433 -2.098 0.072", "Si 1.995 1.375 -0.496", "F 0.595 2.327 -0.349", "F 3.438 0.467 -0.629", "F 2.738 2.618 -1.280", "O 2.088 1.312 1.182", "O -0.088 0.890 2.757", "O 1.205 0.219 -1.399", "O 1.204 -2.305 -0.408", "H -1.730 -0.097 -2.659", "H 2.848 0.808 1.508", "H -4.800 -0.391 -0.336", "H 0.717 1.038 2.197", "H -1.359 0.702 1.720", "H 0.084 0.061 3.230", "H 0.238 0.351 -1.541", "H 1.422 -2.943 -1.104", "H 1.302 -1.413 -0.829", "H -0.457 -2.236 -0.089"], "saddle 5": ["O 1.396 -1.730 0.715", "Ti 0.154 -0.032 1.351", "O 2.124 1.209 0.251", "O -1.104 -0.872 2.024", "O -0.310 -0.078 -0.682", "Si -1.067 -1.096 -1.732", "F -1.863 0.187 -2.553", "F -0.300 -2.512 -1.055", "F -0.275 -1.443 -3.138", "O -2.531 -1.833 -1.401", "O -0.509 1.863 1.403", "O 1.399 0.132 2.789", "O -0.525 2.326 -0.967", "H 0.319 2.717 -1.244", "H 2.135 0.976 -0.691", "H -0.418 1.206 -1.009", "H -1.384 1.984 1.801", "H 0.872 -2.220 0.035", "H 2.960 0.862 0.598", "H -0.535 2.303 0.149", "H 1.150 -0.282 3.627", "H -3.288 -1.307 -1.693", "H 1.600 -2.360 1.423"], "intermediate 4": ["O -1.561 1.913 0.526", "Ti 0.477 1.295 1.001", "O 1.945 0.052 1.069", "O 0.585 2.123 2.430", "O -0.047 0.005 -1.153", "Si -1.229 -1.130 -1.446", "F -1.878 -1.308 -2.940", "F -0.104 -2.350 -1.813", "F -2.426 0.074 -1.136", "O -1.831 -1.982 -0.133", "O 2.615 -0.568 -1.413", "O -0.778 -0.372 1.873", "O 1.140 2.509 -0.292", "H -1.228 -0.996 1.254", "H 2.517 0.055 1.849", "H -2.006 1.305 -0.113", "H -1.416 -2.848 -0.004", "H 0.870 -0.286 -1.382", "H 2.812 -1.512 -1.503", "H 2.541 -0.405 -0.432", "H -2.144 1.958 1.301", "H -0.233 -0.933 2.446", "H 1.378 3.397 0.011"], "saddle 6": ["O 1.299 -2.035 -1.317", "Ti 1.097 -0.145 -1.438", "O -0.686 -0.038 -2.119", "O 2.081 0.300 -2.698", "O 0.064 -0.651 0.748", "Si -1.103 -0.127 1.901", "F -2.490 0.446 2.682", "F -1.931 -1.563 1.678", "F -0.257 -0.408 3.275", "O -0.771 1.457 1.397", "O 2.707 0.037 0.154", "O 0.795 1.858 -0.628", "O -2.912 0.042 -0.594", "H 1.927 -2.464 -1.916", "H -2.100 -0.008 -1.163", "H -0.826 0.372 -2.985", "H -1.366 2.134 1.749", "H 0.116 -1.616 0.682", "H 2.224 -0.183 0.971", "H 3.398 -0.641 0.073", "H 0.190 1.805 0.173", "H 1.607 2.295 -0.326", "H -3.063 -0.868 -0.300"], "intermediate 5": ["O -0.479 2.285 -1.329", "Ti 0.704 1.647 0.138", "O -0.034 2.842 1.400", "O 2.212 2.168 -0.302", "O 0.493 -0.201 -0.787", "Si -1.071 -1.077 -0.773", "F -0.641 -1.898 -2.193", "F -2.612 -1.763 -0.767", "F -1.489 0.028 0.467", "O -0.439 -2.278 0.294", "O 1.929 -2.049 1.411", "O 1.299 0.471 1.843", "O -1.781 0.271 -1.935", "H -1.006 3.071 -1.124", "H -1.288 1.193 -1.757", "H 0.524 3.534 1.782", "H 1.038 -2.246 0.999", "H 1.115 -0.456 -1.482", "H -1.041 -3.015 0.456", "H 1.968 -2.581 2.219", "H 1.575 -0.488 1.721", "H 0.682 0.490 2.591", "H -1.660 0.050 -2.872"], "saddle 7": ["O 0.226 1.365 -1.535", "Ti 1.042 -0.105 -1.113", "O 2.801 0.204 -1.662", "O 0.529 -1.368 -2.404", "O -0.589 -0.617 0.106", "Si -1.884 0.307 0.996", "F -3.078 -0.538 0.106", "F -3.106 1.176 1.803", "F -1.894 -0.917 2.178", "O -0.624 1.200 1.829", "O 1.692 0.598 0.895", "O 1.968 -2.116 -0.006", "O -1.856 1.566 -0.335", "H 1.367 -2.875 -0.079", "H -0.817 1.527 -0.999", "H -0.364 -1.316 -2.778", "H -0.849 2.126 1.984", "H -0.658 -1.566 0.280", "H 0.840 0.918 1.346", "H 2.293 1.357 0.852", "H 2.045 -1.949 0.947", "H 3.510 -0.425 -1.459", "H -2.594 1.447 -0.953"], "intermediate 6": ["O 0.402 -0.866 -1.760", "Ti 0.326 -1.626 0.299", "O -1.093 -2.682 -0.219", "O 0.249 -1.919 2.126", "O -0.865 0.064 0.544", "Si -1.024 1.858 0.137", "F -1.246 3.512 -0.230", "F -1.508 2.147 1.761", "F -2.656 1.527 -0.266", "O -0.512 1.499 -1.513", "O 1.714 -2.790 -0.073", "O 1.830 -0.118 0.453", "O 0.672 2.117 0.599", "H 0.032 0.088 -1.754", "H -1.525 -2.643 -1.086", "H -0.343 -1.378 2.672", "H 0.080 2.176 -1.870", "H 2.649 -2.541 -0.019", "H -0.114 -1.363 -2.413", "H -1.729 -0.248 0.852", "H 1.433 0.833 0.519", "H 2.483 -0.105 -0.263", "H 0.745 2.459 1.502"], "saddle 8": ["O 1.903 -0.583 -1.524", "Ti 1.033 -1.435 -0.112", "O -0.203 -2.396 -1.027", "O 2.018 -2.787 0.666", "O -0.297 -0.548 0.873", "Si -2.187 0.649 -0.393", "F -3.404 1.432 -1.193", "F -3.086 0.367 1.026", "F -1.054 0.760 -1.623", "O -2.459 -0.975 -0.873", "O 1.273 2.374 0.548", "O 2.320 -0.023 1.093", "O -1.396 1.954 0.381", "H 1.597 -0.802 -2.418", "H -1.102 -1.960 -1.068", "H 2.784 -2.609 1.233", "H -3.059 -1.438 -0.271", "H -0.050 0.098 1.550", "H 1.568 2.693 -0.318", "H 0.297 2.211 0.444", "H 2.017 0.912 0.902", "H 3.260 -0.053 0.855", "H -1.773 2.156 1.249"]}, "run_times": ["search by a learned potential (OrbMol-v2) plus a model of solvation, 6 runs (11 to 23 atoms): 101 to 3,186 s each on 16 vCPUs (AMD EPYC, Intel Xeon).", "convergence of saddles, with the descents to their ends, by B3LYP-D4 in C-PCM water, in PySCF, 16 runs (23 atoms): 341 to 997 s each on 8 vCPUs (AMD EPYC, Intel Xeon).", "relaxation of the lowest candidates by B3LYP-D4 in C-PCM water, in PySCF, 17 runs (12 to 23 atoms): 135 to 729 s each on 8 vCPUs (AMD EPYC, Intel Xeon).", "vibrations by B3LYP-D4 in C-PCM water, in PySCF, 20 runs (12 to 23 atoms): 133 to 1,687 s each on 16 vCPUs (AMD EPYC, Intel Xeon).", "def2-TZVPD single points in PySCF, in four functionals in SMD water, and in ωB97M-V also in C-PCM and a vacuum, 30 runs (23 atoms): 531 to 1,078 s each on 8 vCPUs (AMD EPYC, Intel Xeon).", "relaxation of the lowest candidates by B3LYP-D4 in C-PCM water, in PySCF, 4 runs (3 to 11 atoms): 16 to 163 s each on 4 vCPUs (AMD EPYC).", "vibrations by B3LYP-D4 in C-PCM water, in PySCF, 4 runs (3 to 11 atoms): 7 to 149 s each on 4 vCPUs (AMD EPYC).", "search by a learned potential (OrbMol-v2) plus a model of solvation, 3 runs (3 to 9 atoms): 10 to 205 s each on 4 vCPUs (AMD EPYC, Intel Xeon).", "def2-TZVPD single points in PySCF, in four functionals in SMD water, and in ωB97M-V also in C-PCM and a vacuum, 5 runs (3 to 12 atoms): 18 to 299 s each on 4 vCPUs (AMD EPYC)."]}